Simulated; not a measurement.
{"formula": "C3H6LiO7P", "space_group": "P-1", "property": "Bader charges", "method": {"name": "r²SCAN+rVV10, with Bader's analysis of the density", "program": "our DFT code", "known_error": "In our tests on over 100 crystals, our DFT code's and VASP's mean charges of an element differed by 0.01 e in the median, and by about 0.3 e at most, in perchlorates, where our DFT code's match a calculation with all the electrons."}, "notes": ["Sites are numbered by element in the order of the structure's list, and are given only where an element's atoms differ by 0.05 e or more.", "A Bader charge is not an oxidation state: in a salt it's usually smaller, and in an alloy it also counts how the atoms share the space.", "Our own script averages the atoms' charges, and gives any maximum of the density on a bond between two like atoms of a non-metal or metalloid to those atoms.", "The remaining notes are on the crystal's structure and ground state.", "The gap in r²SCAN+rVV10 is typically 20 to 30% too narrow, by our tests."], "values": {"mean_charges_e": {"Li": 0.91, "H": 0.47, "C": 0.73, "P": 3.87, "O": -1.4}, "charges_of_unlike_sites_e": {"H1": 0.13, "H2": 0.09, "H3": 0.62, "H4": 0.67, "H5": 0.65, "H6": 0.66, "C1": 0.49, "C2": 0.02, "C3": 1.69, "O1": -1.4, "O2": -1.59, "O3": -1.57, "O4": -1.25, "O5": -1.27, "O6": -1.23, "O7": -1.48}, "mean_basin_volumes_Å3": {"Li": 3.1, "H": 2.9, "C": 8.2, "P": 2.9, "O": 16.7}}, "structure": {"cell": {"a": 5.178, "b": 5.524, "c": 11.617, "alpha": 95.1, "beta": 90.42, "gamma": 94.99}, "sites": [["Li", "2i", 0.0142, 0.1772, 0.4304], ["H", "2i", 0.0054, 0.9025, 0.8929], ["H", "2i", 0.2663, 0.0656, 0.2077], ["H", "2i", 0.2588, 0.7154, 0.74], ["H", "2i", 0.4028, 0.071, 0.6802], ["H", "2i", 0.4428, 0.6988, 0.6339], ["H", "2i", 0.493, 0.2937, 0.0078], ["C", "2i", -0.0026, 0.2464, 0.8332], ["C", "2i", 0.0946, 0.9847, 0.1606], ["C", "2i", 0.228, 0.358, 0.9009], ["P", "2i", 0.2662, 0.6612, 0.3514], ["O", "2i", 0.103, 0.588, 0.2308], ["O", "2i", 0.1412, 0.8593, 0.4205], ["O", "2i", 0.2778, 0.4206, 0.4], ["O", "2i", 0.292, 0.5796, 0.9042], ["O", "2i", 0.298, 0.7871, 0.6679], ["O", "2i", 0.3496, 0.2056, 0.9563], ["O", "2i", 0.4544, 0.2511, 0.6873]], "relaxed_in": "r²SCAN+rVV10", "starting_structure": "a measured one from the Crystallography Open Database"}, "ground_state": {"method": "r²SCAN+rVV10", "program": "our DFT code", "energy_above_hull_meV_per_atom": 126, "magnetic_order": "none"}, "run_times": {"this_property": ["Our DFT code, r²SCAN+rVV10 single point with Bader charges (36 atoms, 140 k-points): 27 s on 16 vCPUs (AMD EPYC)."]}}